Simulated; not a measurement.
{"formula": "Zr3NbAl2C2", "space_group": "P3m1", "property": "optical response and colour of a metal", "method": {"name": "r²SCAN", "program": "dft", "known_error": "In our tests on 21 metals, its reflectance near 633 nm missed the measured one by 4 percentage points in the median, but by 19 to 28 in copper, TiN and AuAl₂, and in an earlier test by 38 in VN."}, "notes": ["The spectrum is that of independent particles, without local fields or spin–orbit coupling. The free electrons' damping isn't calculated, but taken as 0.1 eV. The transitions between bands are smeared by 0.1 eV, and their lifetimes, which would smooth peaks and dips, are left out.", "A reflectance is a flat surface's at normal incidence, and the colour is that of its mirror reflection in daylight. They and ε are means over polarisations. The film is free-standing and has that mean ε, and the sunlight is AM1.5G. The sphere is far smaller than the wavelength, and a value for a range is a mean over photon energy.", "The lowest plasmon is taken as the first energy at which ε₁ rises through zero with an ε₂ under 2, or under 5 if that zero is sharp. The strongest peak of energy loss can lie far higher. Over 8 eV ε₁ often grazes zero, so the plasmon can be many eV wide, and another zero could have counted. Its energy hasn't been tested against measurement."], "structure": {"cell": {"a": 3.257, "c": 14.434}, "sites": [["Zr", "1a", 0, 0, 0], ["Zr", "1a", 0, 0, 0.3315], ["Zr", "1b", "1/3", "2/3", 0.5099], ["Nb", "1b", "1/3", "2/3", 0.8275], ["Al", "1a", 0, 0, 0.6742], ["Al", "1b", "1/3", "2/3", 0.1656], ["C", "1c", "2/3", "1/3", 0.42], ["C", "1c", "2/3", "1/3", 0.9093]], "relaxed_in": "r²SCAN", "starting_structure": "a calculated one, made by putting other elements into a structure from the Materials Project or the Crystallography Open Database and relaxing it with the learned potential PET-OMat"}, "values": {"unscreened_plasma_energy_of_free_electrons_eV": 3.26, "least_unscreened_plasma_energy_over_polarisations_eV": 2.53, "polarisation_of_plasmon_and_onset": "across c", "lowest_plasmon_eV": 17.3, "interband_onset_eV": null, "reflectance_percent": {"450 nm": 47, "550 nm": 43, "633 nm": 46, "650 nm": 47}, "permittivity_at_633_nm": {"ε1": 4.2, "ε2": 16}, "interband_ε2": {"0.5 eV": 44, "0.75 eV": 33, "1 eV": 25, "1.25 eV": 23, "1.5 eV": 21, "2 eV": 15, "3 eV": 13, "5 eV": 11}, "colour_CIELAB": {"L*": 72, "a*": 2, "b*": -2, "C*": 3}, "sunlight_absorbed_by_an_opaque_piece_percent": 49, "daylight_through_a_10_nm_film_percent": 29, "width_of_hyperbolic_range_eV": 0.0, "absorption_of_a_small_sphere_in_water_um2_per_um3": {"400 to 700 nm": 14, "700 to 1350 nm": 6.0}, "mean_interband_ε2_from_800_to_2500_nm": 28}, "ground_state": {"method": "r²SCAN", "program": "dft", "energy_above_hull_meV_per_atom": 66, "magnetic_order": "none"}, "notes_on_the_results": {"notes": ["The free electrons' plasma energy is 3.26 eV (3.6 across c and 2.5 along c). The plasmon is given for light polarised across c, where the crystal conducts best. That polarisation's ε₁ first rises through zero at 1.03 eV, but with an ε₂ of 29 that is too damped to count as a plasmon. The lowest zero that is sharp, or has little loss, is the plasmon at 17.30 eV.", "Up to 8 eV, the mean ε₂ of the transitions between bands has a local peak of 12 at 5.2 eV. For light polarised across c, the ε₂ of the transitions between bands is already over 1 at 0.3 eV, the lowest energy that is looked at, so no onset is given. A clear window, in which it stays under 1 just above the plasmon, is looked for only where the plasmon lies under 5 eV.", "The absorption of a small sphere of it in water has no strong, clear peak between 0.5 and 5 eV, but rises to 38 μm² per μm³ by 5 eV. The sphere's plasmon needs ε₁ near −3.5 and a small ε₂.", "From 5.13 eV to 5.49 eV, ε₁ is negative for one polarisation and positive for another, and that is the widest of several such stretches. But to count as hyperbolic it has to be larger in size than ε₂ in both, and no such range is 0.05 eV wide. Within that stretch it comes nearest at 5.36 eV, where ε is −2.2 + 11i across c and 2.1 + 12i along c."]}, "run_times": {"this_property": ["r²SCAN single point with independent-particle optics (8 atoms, 441 k-points, 93 bands, k·p interpolation between the k-points): 48 s on 4 vCPUs (AMD EPYC)."]}}